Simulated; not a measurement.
{"series": "The ions of TaFₙ(NH2), in the gas", "what_changes": "the number of F ligands, n", "about": "These values are gathered from the members' own records, and the series may have further members that aren't given here. A pair of members is compared in the methods that have both. The methods disagree on it if two put it in opposite orders, each by more than any stated margin, and it's otherwise too close to tell if one is within that margin. Signs are counted likewise. A percentage is null where the mean size is within the margin. Agreement between methods doesn't show that they're right.", "quantities": [{"quantity": "the vertical ionisation energy, in eV", "methods_and_checks": ["Single points in PySCF, in a triple-zeta basis with diffuse functions (quadruple zeta for CCSD(T)), on ωB97X-D3(BJ) structures, with a shared spin–orbit shift and, unless the value is vertical, zero-point energy. A member may never have been made. The check that follows covers only the members that are marked as within it. On 24 measured vertical ionisation energies of transition metals' compounds (d⁰ and d¹⁰ halides and oxides, metallocenes and two carbonyls), ωB97M-V is off by a mean of 0.22 eV (2.3%), which passes the limit of 5% that was set beforehand, as do its trends."], "members": [{"member": "Ta(NH2)", "note": "The lowest state of Ta(NH2)⁺ at the neutral's structure differs from the neutral's by more than one electron's orbital, so a spectrum's first strong band may be another's. In the reference determinant of B2GP-PLYP-D3(BJ), Ta(NH2) is a mixture of spins (⟨S²⟩ is 2.20, against 2.00 for a pure triplet), which makes B2GP-PLYP-D3(BJ) less sure.", "ωB97M-V": 7.05, "PBE0-D3(BJ)": 6.81, "r²SCAN-D4": 6.83, "B2GP-PLYP-D3(BJ)": 6.92, "CCSD(T)": 7.03}, {"member": "TaF(NH2)", "note": "The methods disagree on the spin of TaF(NH2): the quartet is lower in PBE0-D3(BJ), by up to 0.08 eV. The relaxed TaF(NH2) is taken as the doublet in every method. In the reference determinant of B2GP-PLYP-D3(BJ), TaF(NH2) is a mixture of spins (⟨S²⟩ is 1.31, against 0.75 for a pure doublet), which makes B2GP-PLYP-D3(BJ) less sure.", "ωB97M-V": 7.52, "PBE0-D3(BJ)": 7.32, "r²SCAN-D4": 7.33, "B2GP-PLYP-D3(BJ)": 7.32, "CCSD(T)": 7.45}, {"member": "TaF2(NH2)", "ωB97M-V": 7.28, "PBE0-D3(BJ)": 7.1, "r²SCAN-D4": 6.97, "B2GP-PLYP-D3(BJ)": 7.17, "CCSD(T)": 7.24}, {"member": "TaF3(NH2)", "ωB97M-V": 7.96, "PBE0-D3(BJ)": 7.94, "r²SCAN-D4": 7.83, "B2GP-PLYP-D3(BJ)": 7.84, "CCSD(T)": 7.87}, {"member": "TaF4(NH2)", "ωB97M-V": 11.34, "PBE0-D3(BJ)": 11.2, "r²SCAN-D4": 11.05, "B2GP-PLYP-D3(BJ)": 11.31, "CCSD(T)": 11.39}], "agreement": {"margin": 0.05, "all methods": {"on_each_member's_sign": {"agree": 5, "disagree": 0}, "on_each_pair's_order": {"agree": 10, "disagree": 0}}, "PBE0-D3(BJ) against ωB97M-V": {"on_each_member's_sign": {"agree": 5, "disagree": 0}, "on_each_pair's_order": {"agree": 10, "disagree": 0}, "mean_difference": -0.156, "mean_absolute_difference_as_percent_of_the_mean_size": 1.9, "mean_absolute_difference_in_changes_between_members_as_percent_of_their_mean_size": 5.4}, "r²SCAN-D4 against ωB97M-V": {"on_each_member's_sign": {"agree": 5, "disagree": 0}, "on_each_pair's_order": {"agree": 10, "disagree": 0}, "mean_difference": -0.228, "mean_absolute_difference_as_percent_of_the_mean_size": 2.8, "mean_absolute_difference_in_changes_between_members_as_percent_of_their_mean_size": 5.0}, "B2GP-PLYP-D3(BJ) against ωB97M-V": {"on_each_member's_sign": {"agree": 5, "disagree": 0}, "on_each_pair's_order": {"agree": 10, "disagree": 0}, "mean_difference": -0.118, "mean_absolute_difference_as_percent_of_the_mean_size": 1.4, "mean_absolute_difference_in_changes_between_members_as_percent_of_their_mean_size": 3.9}, "CCSD(T) against ωB97M-V": {"on_each_member's_sign": {"agree": 5, "disagree": 0}, "on_each_pair's_order": {"agree": 10, "disagree": 0}, "mean_difference": -0.034, "mean_absolute_difference_as_percent_of_the_mean_size": 0.7, "mean_absolute_difference_in_changes_between_members_as_percent_of_their_mean_size": 3.6}}}, {"quantity": "the adiabatic ionisation energy, in eV", "methods_and_checks": ["Single points in PySCF, in a triple-zeta basis with diffuse functions (quadruple zeta for CCSD(T)), on ωB97X-D3(BJ) structures, with a shared spin–orbit shift and, unless the value is vertical, zero-point energy. A member may never have been made. Each ion has the lowest form that any start reached. Other isomers weren't searched for, and may lie lower. The check that follows covers only the members that are marked as within it. On 23 measured adiabatic ionisation energies of transition metals' compounds (small oxides, carbonyls, Cp compounds and three monofluorides), ωB97M-V is off by a mean of 0.22 eV (2.9%), which passes the limit of 5% that was set beforehand, as do its trends."], "members": [{"member": "Ta(NH2)", "note": "In the reference determinant of B2GP-PLYP-D3(BJ), Ta(NH2) is a mixture of spins (⟨S²⟩ is 2.20, against 2.00 for a pure triplet), which makes B2GP-PLYP-D3(BJ) less sure. The doublet of Ta(NH2)⁺ lies too close to its quartet to be sure of its spin.", "ωB97M-V": 7.0, "PBE0-D3(BJ)": 6.76, "r²SCAN-D4": 6.78, "B2GP-PLYP-D3(BJ)": 6.88, "CCSD(T)": 7.0}, {"member": "TaF(NH2)", "note": "The methods disagree on the spin of TaF(NH2): the quartet is lower in PBE0-D3(BJ), by up to 0.08 eV. The relaxed TaF(NH2) is taken as the doublet in every method. In the reference determinant of B2GP-PLYP-D3(BJ), TaF(NH2) is a mixture of spins (⟨S²⟩ is 1.31, against 0.75 for a pure doublet), which makes B2GP-PLYP-D3(BJ) less sure. Its own record has more doubts.", "ωB97M-V": 7.33, "PBE0-D3(BJ)": 7.12, "r²SCAN-D4": 7.13, "B2GP-PLYP-D3(BJ)": 7.18, "CCSD(T)": 7.33}, {"member": "TaF2(NH2)", "ωB97M-V": 7.2, "PBE0-D3(BJ)": 7.01, "r²SCAN-D4": 6.88, "B2GP-PLYP-D3(BJ)": 7.1, "CCSD(T)": 7.19}, {"member": "TaF3(NH2)", "ωB97M-V": 6.8, "PBE0-D3(BJ)": 6.75, "r²SCAN-D4": 6.68, "B2GP-PLYP-D3(BJ)": 6.72, "CCSD(T)": 6.78}, {"member": "TaF4(NH2)", "ωB97M-V": 10.02, "PBE0-D3(BJ)": 9.91, "r²SCAN-D4": 9.82, "B2GP-PLYP-D3(BJ)": 9.99, "CCSD(T)": 10.04}], "agreement": {"margin": 0.05, "all methods": {"on_each_member's_sign": {"agree": 5, "disagree": 0}, "on_each_pair's_order": {"agree": 9, "disagree": 0, "too_close_to_tell": 1}}, "PBE0-D3(BJ) against ωB97M-V": {"on_each_member's_sign": {"agree": 5, "disagree": 0}, "on_each_pair's_order": {"agree": 9, "disagree": 0, "too_close_to_tell": 1}, "mean_difference": -0.16, "mean_absolute_difference_as_percent_of_the_mean_size": 2.1, "mean_absolute_difference_in_changes_between_members_as_percent_of_their_mean_size": 7.1}, "r²SCAN-D4 against ωB97M-V": {"on_each_member's_sign": {"agree": 5, "disagree": 0}, "on_each_pair's_order": {"agree": 10, "disagree": 0}, "mean_difference": -0.212, "mean_absolute_difference_as_percent_of_the_mean_size": 2.8, "mean_absolute_difference_in_changes_between_members_as_percent_of_their_mean_size": 6.2}, "B2GP-PLYP-D3(BJ) against ωB97M-V": {"on_each_member's_sign": {"agree": 5, "disagree": 0}, "on_each_pair's_order": {"agree": 10, "disagree": 0}, "mean_difference": -0.096, "mean_absolute_difference_as_percent_of_the_mean_size": 1.3, "mean_absolute_difference_in_changes_between_members_as_percent_of_their_mean_size": 4.1}, "CCSD(T) against ωB97M-V": {"on_each_member's_sign": {"agree": 5, "disagree": 0}, "on_each_pair's_order": {"agree": 10, "disagree": 0}, "mean_difference": -0.002, "mean_absolute_difference_as_percent_of_the_mean_size": 0.1, "mean_absolute_difference_in_changes_between_members_as_percent_of_their_mean_size": 1.3}}}, {"quantity": "the adiabatic electron affinity, in eV", "methods_and_checks": ["Single points in PySCF, in a triple-zeta basis with diffuse functions (quadruple zeta for CCSD(T)), on ωB97X-D3(BJ) structures, with a shared spin–orbit shift and, unless the value is vertical, zero-point energy. A member may never have been made. Each ion has the lowest form that any start reached. Other isomers weren't searched for, and may lie lower. The check that follows covers only the members that are marked as within it. On 36 measured adiabatic electron affinities of transition metals' compounds (mostly oxides and carbonyls, with only two halides), ωB97M-V is off by a mean of 0.20 eV (9.8%), which passes the limit of 12% that was set beforehand, as do its trends."], "members": [{"member": "Ta(NH2)", "note": "In the reference determinant of B2GP-PLYP-D3(BJ), Ta(NH2) is a mixture of spins (⟨S²⟩ is 2.20, against 2.00 for a pure triplet), which makes B2GP-PLYP-D3(BJ) less sure.", "ωB97M-V": 0.16, "PBE0-D3(BJ)": 0.29, "r²SCAN-D4": 0.22, "B2GP-PLYP-D3(BJ)": 0.13, "CCSD(T)": 0.3}, {"member": "TaF(NH2)", "note": "The methods disagree on the spin of TaF(NH2): the quartet is lower in PBE0-D3(BJ), by up to 0.08 eV. The relaxed TaF(NH2) is taken as the doublet in every method. The methods disagree on the spin of TaF(NH2)⁻: the singlet is lower in r²SCAN-D4, by up to 0.06 eV. The relaxed TaF(NH2)⁻ is taken as the triplet in every method. Its own record has more doubts.", "ωB97M-V": 0.7, "PBE0-D3(BJ)": 0.68, "r²SCAN-D4": 0.5, "B2GP-PLYP-D3(BJ)": 0.73, "CCSD(T)": 0.8}, {"member": "TaF2(NH2)", "ωB97M-V": 0.52, "PBE0-D3(BJ)": 0.61, "r²SCAN-D4": 0.61, "B2GP-PLYP-D3(BJ)": 0.59, "CCSD(T)": 0.65}, {"member": "TaF3(NH2)", "ωB97M-V": 1.47, "PBE0-D3(BJ)": 1.24, "r²SCAN-D4": 1.21, "B2GP-PLYP-D3(BJ)": 1.46, "CCSD(T)": 1.61}, {"member": "TaF4(NH2)", "ωB97M-V": 0.81, "PBE0-D3(BJ)": 0.67, "r²SCAN-D4": 0.5, "B2GP-PLYP-D3(BJ)": 0.69, "CCSD(T)": 0.77}], "agreement": {"margin": 0.05, "all methods": {"on_each_member's_sign": {"agree": 5, "disagree": 0}, "on_each_pair's_order": {"agree": 7, "disagree": 2, "too_close_to_tell": 1}}, "PBE0-D3(BJ) against ωB97M-V": {"on_each_member's_sign": {"agree": 5, "disagree": 0}, "on_each_pair's_order": {"agree": 9, "disagree": 0, "too_close_to_tell": 1}, "mean_difference": -0.034, "mean_absolute_difference_as_percent_of_the_mean_size": 16.7, "mean_absolute_difference_in_changes_between_members_as_percent_of_their_mean_size": 32.6}, "r²SCAN-D4 against ωB97M-V": {"on_each_member's_sign": {"agree": 5, "disagree": 0}, "on_each_pair's_order": {"agree": 7, "disagree": 2, "too_close_to_tell": 1}, "mean_difference": -0.124, "mean_absolute_difference_as_percent_of_the_mean_size": 25.1, "mean_absolute_difference_in_changes_between_members_as_percent_of_their_mean_size": 38.5}, "B2GP-PLYP-D3(BJ) against ωB97M-V": {"on_each_member's_sign": {"agree": 5, "disagree": 0}, "on_each_pair's_order": {"agree": 9, "disagree": 0, "too_close_to_tell": 1}, "mean_difference": -0.012, "mean_absolute_difference_as_percent_of_the_mean_size": 7.1, "mean_absolute_difference_in_changes_between_members_as_percent_of_their_mean_size": 15.1}, "CCSD(T) against ωB97M-V": {"on_each_member's_sign": {"agree": 5, "disagree": 0}, "on_each_pair's_order": {"agree": 9, "disagree": 0, "too_close_to_tell": 1}, "mean_difference": 0.094, "mean_absolute_difference_as_percent_of_the_mean_size": 15.0, "mean_absolute_difference_in_changes_between_members_as_percent_of_their_mean_size": 13.7}}}, {"quantity": "the peak of the total cross section for ionisation by electrons, in Å²", "methods_and_checks": ["The binary-encounter-Bethe (BEB) model, on PySCF's Hartree–Fock orbitals with its threshold moved to DFT's ionisation energy, or on G₀W₀'s levels from ωB97X-D3(BJ). Both have core potentials beyond Ne. On 1 measured peak cross section of a transition metal's compound, BEB on Hartree–Fock's levels is off by 0.30 Å² (2.0%), but that is too few to judge."], "members": [{"member": "Ta(NH2)", "note": "In the reference determinant of B2GP-PLYP-D3(BJ), Ta(NH2) is a mixture of spins (⟨S²⟩ is 2.20, against 2.00 for a pure triplet), which makes B2GP-PLYP-D3(BJ) less sure.", "BEB on Hartree–Fock's levels": 9.13, "BEB on G₀W₀'s levels": 10.6}, {"member": "TaF(NH2)", "note": "The methods disagree on the spin of TaF(NH2): the quartet is lower in PBE0-D3(BJ), by up to 0.08 eV. The relaxed TaF(NH2) is taken as the doublet in every method. In the reference determinant of B2GP-PLYP-D3(BJ), TaF(NH2) is a mixture of spins (⟨S²⟩ is 1.31, against 0.75 for a pure doublet), which makes B2GP-PLYP-D3(BJ) less sure.", "BEB on Hartree–Fock's levels": 8.53, "BEB on G₀W₀'s levels": 9.96}, {"member": "TaF2(NH2)", "BEB on Hartree–Fock's levels": 8.91, "BEB on G₀W₀'s levels": 10.4}, {"member": "TaF3(NH2)", "BEB on Hartree–Fock's levels": 8.91, "BEB on G₀W₀'s levels": 10.7}, {"member": "TaF4(NH2)", "BEB on Hartree–Fock's levels": 9.14, "BEB on G₀W₀'s levels": 11.0}], "agreement": {"BEB on G₀W₀'s levels against BEB on Hartree–Fock's levels": {"on_each_member's_sign": {"agree": 5, "disagree": 0}, "on_each_pair's_order": {"agree": 8, "disagree": 1, "too_close_to_tell": 1}, "mean_difference": 1.61, "mean_absolute_difference_as_percent_of_the_mean_size": 18.0, "mean_absolute_difference_in_changes_between_members_as_percent_of_their_mean_size": 81.9}}}, {"quantity": "the mean static electronic polarisability, in Å³", "methods_and_checks": ["ωB97M-V without its VV10 term, in PySCF, with all electrons in x2c-TZVPPall and diffuse functions. The polarisability is the electronic part alone, from the dipole in small static fields. The check that follows covers only the members that are marked as within it. On 16 measured polarisabilities (of hydrides, halides, three metallocenes and OsO4), ωB97M-V is off by a mean of 0.31 Å³ (3.6%), which passes the limit of 6% that was set beforehand, as do its trends."], "members": [{"member": "Ta(NH2)", "note": "In the reference determinant of B2GP-PLYP-D3(BJ), Ta(NH2) is a mixture of spins (⟨S²⟩ is 2.20, against 2.00 for a pure triplet), which makes B2GP-PLYP-D3(BJ) less sure.", "ωB97M-V": 13.3}, {"member": "TaF(NH2)", "note": "The methods disagree on the spin of TaF(NH2): the quartet is lower in PBE0-D3(BJ), by up to 0.08 eV. The relaxed TaF(NH2) is taken as the doublet in every method. In the reference determinant of B2GP-PLYP-D3(BJ), TaF(NH2) is a mixture of spins (⟨S²⟩ is 1.31, against 0.75 for a pure doublet), which makes B2GP-PLYP-D3(BJ) less sure.", "ωB97M-V": 10.5}, {"member": "TaF2(NH2)", "ωB97M-V": 9.27}, {"member": "TaF3(NH2)", "ωB97M-V": 7.54}, {"member": "TaF4(NH2)", "ωB97M-V": 7.34}]}]}